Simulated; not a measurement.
{"formula": "Rb2NaAlAs2", "space_group": "Ibam", "property": "effective masses", "method": {"name": "r²SCAN+rVV10 without spin–orbit coupling or phonons, as the bare bands' conductivity masses, averaged over each edge's carriers at 300 K", "program": "The DFT code and BoltzTraP2 26.3.1", "known_error": "In our tests against HSE06 with spin–orbit coupling, r²SCAN's mean masses were 8% off for the electrons of 12 semiconductors and 13% off for the holes of nine, which were mostly too light."}, "notes": ["A carrier's mass is the harmonic mean over directions.", "The distance to the next band is the least at one k-point, among the states within 0.1 eV of the edge.", "Coordinates of k are in the reciprocal axes of the conventional cell.", "The remaining notes are on the crystal's structure and ground state.", "The gap in r²SCAN+rVV10 is typically 20 to 30% too narrow, by our tests."], "values": {"electron_mass_mₑ": 0.18, "electron_masses_by_direction_mₑ": {"along c": 0.18, "along a": 0.18, "along b": 0.19}, "electron_density_of_states_mass_mₑ": 0.18, "effective_density_of_conduction_states_at_300_K_per_cm3": 1.9e+18, "conduction_bottom_at": "Γ", "distance_to_the_next_conduction_band_eV": 0.62, "hole_mass_mₑ": 2.0, "hole_masses_by_direction_mₑ": {"along c": 0.97, "along a": 2.3, "along b": 41}, "hole_density_of_states_mass_mₑ": 4.2, "effective_density_of_valence_states_at_300_K_per_cm3": 2.2e+20, "valence_top_at": "near k = (0.38, 0.01, 0)", "distance_to_the_next_valence_band_eV": 0.19}, "structure": {"cell": {"a": 6.785, "b": 15.429, "c": 6.514}, "sites": [["Rb", "8j", 0.2303, 0.1751, 0], ["Na", "4a", 0, 0, 0.25], ["Al", "4b", 0.5, 0, 0.25], ["As", "8j", 0.2012, 0.4104, 0]], "relaxed_in": "r²SCAN+rVV10", "starting_structure": "a calculated one, made by putting other elements into a structure from the Materials Project or the Crystallography Open Database and relaxing it with the learned potential PET-OMat"}, "ground_state": {"method": "r²SCAN+rVV10", "program": "dft", "energy_above_hull_meV_per_atom": 0, "magnetic_order": "none"}, "run_times": {"this_property": ["r²SCAN+rVV10 single point with band energies, 6 runs (12 atoms, 32 k-points): from 5 s (bands at 32 k-points) to 45 s (bands at 203 k-points) on 16 vCPUs, summing to 94 s.", "r²SCAN+rVV10 single point with band energies (12 atoms, 32 k-points, bands at 1 k-point): 9 s on 4 vCPUs (Intel Xeon).", "BoltzTraP2, band interpolation and Boltzmann transport (12 atoms, 4 bands, 536 irreducible k-points): 16 s on 4 vCPUs (AMD EPYC).", "Together these used 27 vCPU-minutes."]}}